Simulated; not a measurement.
{"layers_of": "F", "formula": "F", "series": "Only the coverage changes.", "face": "Rh(100)", "about": "Part of a network of reactions for the thermal atomic layer deposition of Rh on itself. The slab was cut from the crystal at rev-vdW-DF2's lattice (a = 3.811 Å), and is 7.6 Å thick, with its lowest 60% of atoms held. In rev-vdW-DF2 its surface energy is 14% above that of the lowest face that was tried, (111). In rev-vdW-DF2's tests of this slab with Cl, CO and an adatom, a finer k-mesh than the energies' moved an energy of adsorption by up to 0.01 eV (0.6%), a wider cell (where the site was the same) by 0.007 eV (0.4%), and more held layers by 0.02 eV (1.1%), where the percentages are of those energies' mean size.", "method": "Plane-wave PAW DFT in our DFT code. rev-vdW-DF2 made the structures and vibrations, from starts that learned potentials proposed, and r²SCAN+rVV10, optB88-vdW and RPBE are single points on those structures. optB88-vdW is close kin to rev-vdW-DF2, so their agreement shows little. RPBE has no dispersion, so it binds large fragments too weakly, to the slab and to each other. A star marks what is adsorbed. Energies are electronic, with no zero-point energy unless they say so. PET-MAD ran with D3 dispersion. The slab is Rh80, with its lowest 48 atoms held, in a cell of 1.16 nm² by 22.5 Å, with a dipole correction. Its k-mesh is 2×2 shifted for structures and 3×3 for energies, which are extrapolated from a Gaussian smearing of 0.2 eV. Each energy had a search for lower electronic states. rev-vdW-DF2's also tested for a magnet, and the other methods have spin only where it found one. Each layer is the lowest that was found with every copy whole and touching the slab, and with no atom of the slab over about 1.8 Å from its site. It has to repeat with the cell, so an order that doesn't fit is missed. Copies may not come within bonding distance, of about 1.25 single bonds, except by metal, Si or B atoms, or as bare P. Nothing here tests a layer against breaking up, or against a compound of the film.", "known_errors": ["Against 9 binding energies of H, O and small molecules on Ru, Rh and Ir, derived from measurements, the mean absolute error was 0.33 eV (29% of the mean size) in rev-vdW-DF2, 0.49 (43%) in r²SCAN+rVV10, 0.33 (29%) in optB88-vdW and 0.29 (25%) in RPBE. In rev-vdW-DF2, all of them were too strong. RPBE's error is mostly that of NH₃ and two alkanes, which it binds too weakly or not at all. In rev-vdW-DF2, 7 differences between them of over 0.2 eV (0.61 on average) were 25% off, and 100% had the right sign. So rev-vdW-DF2 missed our pass mark (0.2 eV and 25%, with differences under 50% off and 85% right in sign). Trends between faces are barely tested. No measured case had a halogen, a precursor or a large ligand, or was on Mo or a compound.", "Against the 7 densest layers seen in vacuum on Ru and Rh, the mean absolute error was 0.10 of a layer (17% of the mean size) in rev-vdW-DF2, 0.14 (23%) in r²SCAN+rVV10, 0.10 (17%) in optB88-vdW and 0.08 (14%) in RPBE. Ours end where one more molecule binds by under 30 kT, partly at assumed temperatures, and Cl's and Br's were 56% and 31% too dense in rev-vdW-DF2, though slow sticking may limit the measured ones. Against 2 measured falls of binding with coverage on Ru, the mean absolute error was 0.18 eV (41% of the mean size) in rev-vdW-DF2, 0.15 (34%) in r²SCAN+rVV10, 0.18 (40%) in optB88-vdW and 0.07 (16%) in RPBE. So rev-vdW-DF2 met our pass mark (20% in the layers, and 0.2 eV and 50% in the falls). No measured case was of a large ligand, or on Mo or a compound.", "For 42 random fragments and faces, a search twice as long from another seed differed by 0.010 eV a copy on average over 216 counts (4% of their mean change with coverage), and 0.24 at worst, where no atom of the slab had moved by over 0.8 Å. Where one had, it was 0.037 eV a copy on average over 69 counts (11% of their mean change with coverage), and 0.23 at worst.", "In 54 random cases with no spin in the narrower cells, VASP's r²SCAN+rVV10 gave the changes in a copy's mean energy with coverage within 0.011 eV of this program's on average (2.4% of their mean size), and 0.05 eV at worst."], "search": "At each count the learned potential PET-MAD began 64 to 96 relaxations, of ordered and random arrangements and of changes to the lowest. Another learned potential also ranked the lowest, with short anneals. DFT relaxed up to 4 of each count, and a lower one may exist.", "reaction": "½ F2(g) → F*", "how_to_read": "A further copy's energy is the mean for those added since the row before. Structures have z from the clean slab's highest atom. Only the last listed copy vibrates, with everything else still, and it needn't be a typical one.", "clean_face_in_rev-vdW-DF2": {"sides_Å": [[10.78, 0.0], [0.0, 10.78]], "repeats_of_its_smallest_cell": 16, "work_function_eV": 5.37, "highest_atoms_Å": "Rh 1.35 1.35 -1.82; Rh 1.35 4.04 -1.82; Rh 1.35 6.74 -1.82; Rh 1.35 9.43 -1.82; Rh 4.04 1.35 -1.82; Rh 4.04 4.04 -1.82; Rh 4.04 6.74 -1.82; Rh 4.04 9.43 -1.82; Rh 6.74 1.35 -1.82; Rh 6.74 4.04 -1.82; Rh 6.74 6.74 -1.82; Rh 6.74 9.43 -1.82; Rh 9.43 1.35 -1.82; Rh 9.43 4.04 -1.82; Rh 9.43 6.74 -1.82; Rh 9.43 9.43 -1.82; Rh 0.00 0.00 0.00; Rh 0.00 2.70 0.00; Rh 0.00 5.39 0.00; Rh 0.00 8.09 0.00; Rh 2.70 0.00 0.00; Rh 2.70 2.70 0.00; Rh 2.70 5.39 0.00; Rh 2.70 8.09 0.00; Rh 5.39 0.00 0.00; Rh 5.39 2.70 0.00; Rh 5.39 5.39 0.00; Rh 5.39 8.09 0.00; Rh 8.09 0.00 0.00; Rh 8.09 2.69 0.00; Rh 8.08 5.39 0.00; Rh 8.09 8.09 0.00"}, "layers": [{"copies": 1, "per_nm²": 0.9, "each_further_copy_eV": {"rev-vdW-DF2": -2.85, "r²SCAN+rVV10": -3.13, "optB88-vdW": -2.9, "RPBE": -2.54, "range": "0.59 eV, 21% of their mean size (0.28 eV without RPBE)", "signs": "agree"}, "in_rev-vdW-DF2": {"copies_by_their_bonds": {"F to 2 Rh": 1}, "bonds_to_the_slab_Å": {"F–Rh": "2.10"}, "mean_bader_charge_e": -0.61, "work_function_eV": 5.55, "largest_move_of_a_slab_atom_Å": 0.09, "the_last_copy's_wavenumbers_cm-1": "87 226 357", "structure_Å": "F 0.00 4.04 1.62"}}, {"copies": 3, "per_nm²": 2.6, "each_further_copy_eV": {"rev-vdW-DF2": -2.85, "r²SCAN+rVV10": -3.14, "optB88-vdW": -2.89, "RPBE": -2.51, "range": "0.63 eV, 22% of their mean size (0.29 eV without RPBE)", "signs": "agree"}, "mean_of_all_copies_eV": {"rev-vdW-DF2": -2.85, "r²SCAN+rVV10": -3.14, "optB88-vdW": -2.9, "RPBE": -2.52}, "in_rev-vdW-DF2": {"copies_by_their_bonds": {"F to 2 Rh": 3}, "bonds_to_the_slab_Å": {"F–Rh": "2.09 to 2.10"}, "to_the_nearest_other_copy_Å": "2.87 to 5.66", "mean_bader_charge_e": -0.59, "work_function_eV": 5.92, "largest_move_of_a_slab_atom_Å": 0.09, "the_last_copy's_wavenumbers_cm-1": "116 238 367", "structure_Å": "F 8.09 1.35 1.62; F 4.04 5.30 1.59; F 14.82 8.17 1.59"}}, {"copies": 6, "per_nm²": 5.2, "each_further_copy_eV": {"rev-vdW-DF2": -2.8, "r²SCAN+rVV10": -3.09, "optB88-vdW": -2.84, "RPBE": -2.45, "range": "0.64 eV, 23% of their mean size (0.29 eV without RPBE)", "signs": "agree"}, "mean_of_all_copies_eV": {"rev-vdW-DF2": -2.82, "r²SCAN+rVV10": -3.11, "optB88-vdW": -2.87, "RPBE": -2.48}, "in_rev-vdW-DF2": {"copies_by_their_bonds": {"F to 2 Rh": 6}, "bonds_to_the_slab_Å": {"F–Rh": "2.07 to 2.10"}, "to_the_nearest_other_copy_Å": "2.80 to 3.73", "mean_bader_charge_e": -0.58, "work_function_eV": 6.42, "largest_move_of_a_slab_atom_Å": 0.09, "the_last_copy's_wavenumbers_cm-1": "118 249 378", "structure_Å": "F 6.74 0.11 1.58; F 6.73 5.29 1.56; F 9.44 2.72 1.59; F 6.74 8.09 1.56; F 1.35 8.00 1.60; F 1.35 0.09 1.59"}}, {"copies": 9, "per_nm²": 7.7, "each_further_copy_eV": {"rev-vdW-DF2": -2.64, "r²SCAN+rVV10": -2.92, "optB88-vdW": -2.68, "RPBE": -2.27, "range": "0.65 eV, 25% of their mean size (0.28 eV without RPBE)", "signs": "agree"}, "mean_of_all_copies_eV": {"rev-vdW-DF2": -2.76, "r²SCAN+rVV10": -3.05, "optB88-vdW": -2.81, "RPBE": -2.41}, "in_rev-vdW-DF2": {"copies_by_their_bonds": {"F to 2 Rh": 9}, "bonds_to_the_slab_Å": {"F–Rh": "2.04 to 2.11"}, "to_the_nearest_other_copy_Å": "2.79 to 2.90", "mean_bader_charge_e": -0.56, "work_function_eV": 6.92, "largest_move_of_a_slab_atom_Å": 0.11, "the_last_copy's_wavenumbers_cm-1": "126 252 384", "structure_Å": "F 6.74 8.13 1.57; F 9.43 2.76 1.57; F 4.04 2.72 1.55; F 6.90 5.24 1.61; F 1.19 5.24 1.61; F 1.34 8.14 1.57; F 4.04 10.70 1.57; F 4.04 5.60 1.60; F 9.43 10.71 1.56"}}, {"copies": 12, "per_nm²": 10.3, "each_further_copy_eV": {"rev-vdW-DF2": -2.36, "r²SCAN+rVV10": -2.7, "optB88-vdW": -2.39, "RPBE": -1.89, "range": "0.81 eV, 35% of their mean size (0.34 eV without RPBE)", "signs": "agree"}, "mean_of_all_copies_eV": {"rev-vdW-DF2": -2.66, "r²SCAN+rVV10": -2.96, "optB88-vdW": -2.7, "RPBE": -2.28}, "in_rev-vdW-DF2": {"copies_by_their_bonds": {"F to 2 Rh": 12}, "bonds_to_the_slab_Å": {"F–Rh": "2.02 to 2.08"}, "to_the_nearest_other_copy_Å": "2.69 to 2.70", "mean_bader_charge_e": -0.53, "work_function_eV": 7.23, "largest_move_of_a_slab_atom_Å": 0.1, "the_last_copy's_wavenumbers_cm-1": "172 270 411", "structure_Å": "F 8.08 9.43 1.57; F 10.78 9.43 1.57; F 5.39 9.43 1.57; F 2.69 9.43 1.57; F 0.00 6.58 1.58; F 2.69 6.58 1.58; F 8.09 6.58 1.58; F 5.39 6.58 1.58; F 8.08 1.51 1.58; F 0.00 1.51 1.58; F 5.39 1.51 1.58; F 2.70 1.51 1.58"}}, {"copies": 16, "per_nm²": 13.8, "each_further_copy_eV": {"rev-vdW-DF2": -2.05, "r²SCAN+rVV10": -2.35, "optB88-vdW": -2.09, "RPBE": -1.6, "range": "0.75 eV, 37% of their mean size (0.30 eV without RPBE)", "signs": "agree"}, "mean_of_all_copies_eV": {"rev-vdW-DF2": -2.51, "r²SCAN+rVV10": -2.81, "optB88-vdW": -2.55, "RPBE": -2.11}, "in_rev-vdW-DF2": {"copies_by_their_bonds": {"F to 2 Rh": 16}, "bonds_to_the_slab_Å": {"F–Rh": "2.05"}, "to_the_nearest_other_copy_Å": "2.69 to 2.70", "mean_bader_charge_e": -0.52, "work_function_eV": 7.66, "largest_move_of_a_slab_atom_Å": 0.05, "the_last_copy's_wavenumbers_cm-1": "174 297 406", "structure_Å": "F 1.35 5.04 1.55; F 6.74 7.73 1.55; F 1.35 7.73 1.55; F 6.74 2.34 1.55; F 1.35 2.34 1.55; F 4.04 0.35 1.55; F 9.43 5.74 1.55; F 6.74 10.43 1.55; F 1.35 10.43 1.55; F 9.43 3.05 1.55; F 9.43 8.44 1.55; F 9.43 0.35 1.55; F 4.04 5.74 1.55; F 4.04 8.44 1.55; F 4.04 3.05 1.55; F 6.74 5.04 1.55"}}, {"copies": 19, "per_nm²": 16.3, "each_further_copy_eV": {"rev-vdW-DF2": -0.57, "r²SCAN+rVV10": -0.75, "optB88-vdW": -0.58, "RPBE": 0.0, "range": "0.75 eV, 158% of their mean size (0.18 eV without RPBE)", "signs": "too near zero to tell"}, "mean_of_all_copies_eV": {"rev-vdW-DF2": -2.2, "r²SCAN+rVV10": -2.48, "optB88-vdW": -2.24, "RPBE": -1.78}, "in_rev-vdW-DF2": {"copies_by_their_bonds": {"F to 2 Rh": 15, "F to 1 Rh": 4}, "bonds_to_the_slab_Å": {"F–Rh": "1.87 to 2.07"}, "to_the_nearest_other_copy_Å": "2.36 to 2.77", "mean_bader_charge_e": -0.48, "work_function_eV": 8.16, "largest_move_of_a_slab_atom_Å": 0.16, "the_last_copy_is_bonded": "F to 2 Rh", "the_last_copy's_wavenumbers_cm-1": "284 293 389", "structure_Å": "F 2.43 6.74 1.58; F 5.12 8.02 1.84; F 5.12 5.45 1.84; F 3.09 4.05 1.50; F 3.09 9.43 1.50; F 0.73 9.34 1.48; F 0.73 4.14 1.48; F 7.32 6.74 1.50; F 9.51 7.97 1.52; F 5.22 0.00 1.84; F 9.51 5.51 1.52; F 5.22 2.70 1.84; F 7.34 9.39 1.51; F 7.34 4.09 1.51; F 3.02 1.35 1.53; F 9.43 -0.06 1.53; F 9.43 2.76 1.53; F 7.36 1.35 1.52; F 0.66 1.35 1.52"}}, {"copies": 20, "per_nm²": 17.2, "each_further_copy_eV": {"rev-vdW-DF2": -1.05, "r²SCAN+rVV10": -1.36, "optB88-vdW": -1.07, "RPBE": -0.45, "range": "0.91 eV, 93% of their mean size (0.31 eV without RPBE)", "signs": "agree"}, "mean_of_all_copies_eV": {"rev-vdW-DF2": -2.15, "r²SCAN+rVV10": -2.43, "optB88-vdW": -2.18, "RPBE": -1.71}, "in_rev-vdW-DF2": {"copies_by_their_bonds": {"F to 2 Rh": 16, "F to 1 Rh": 4}, "bonds_to_the_slab_Å": {"F–Rh": "1.87 to 2.05"}, "to_the_nearest_other_copy_Å": "2.36 to 2.54", "mean_bader_charge_e": -0.47, "work_function_eV": 8.21, "largest_move_of_a_slab_atom_Å": 0.16, "the_last_copy_is_bonded": "F to 1 Rh", "the_last_copy's_wavenumbers_cm-1": "195 225 543", "structure_Å": "F 5.19 5.39 1.83; F 3.04 4.04 1.52; F 3.04 9.43 1.52; F 0.68 9.43 1.54; F 0.68 4.04 1.54; F 7.31 6.74 1.50; F 5.18 10.78 1.83; F 5.18 2.70 1.84; F 9.40 8.08 1.53; F 9.40 5.39 1.53; F 7.31 9.43 1.50; F 7.31 4.04 1.50; F 3.04 1.35 1.52; F 0.68 1.35 1.54; F 9.40 10.78 1.53; F 9.40 2.70 1.53; F 7.31 1.35 1.50; F 0.68 6.74 1.54; F 3.04 6.74 1.52; F 5.18 8.09 1.83"}}, {"copies": 21, "per_nm²": 18.1, "each_further_copy_eV": {"rev-vdW-DF2": 0.45, "r²SCAN+rVV10": 0.23, "optB88-vdW": 0.46, "RPBE": 1.2, "range": "0.97 eV, 166% of their mean size (0.23 eV without RPBE)", "signs": "agree"}, "mean_of_all_copies_eV": {"rev-vdW-DF2": -2.02, "r²SCAN+rVV10": -2.3, "optB88-vdW": -2.05, "RPBE": -1.57}, "in_rev-vdW-DF2": {"copies_by_their_bonds": {"F to 2 Rh": 17, "F to 1 Rh": 4}, "bonds_to_the_slab_Å": {"F–Rh": "1.87 to 2.09"}, "to_the_nearest_other_copy_Å": "2.26 to 2.56", "mean_bader_charge_e": -0.46, "work_function_eV": 8.23, "largest_move_of_a_slab_atom_Å": 0.17, "the_last_copy_is_bonded": "F to 2 Rh", "the_last_copy's_wavenumbers_cm-1": "262 343 416", "structure_Å": "F 0.76 6.78 1.51; F 2.70 2.79 1.85; F 4.99 4.04 1.59; F 0.40 4.04 1.59; F 2.69 8.14 1.83; F 6.77 5.88 1.53; F 9.40 5.88 1.53; F 4.63 1.31 1.51; F 0.76 1.31 1.51; F 0.66 9.43 1.53; F 4.73 9.43 1.53; F 6.84 8.22 1.51; F 9.33 8.22 1.51; F 6.77 2.21 1.53; F 9.40 2.21 1.53; F 2.69 10.72 1.83; F 8.08 4.04 1.41; F 6.84 10.64 1.51; F 9.33 10.64 1.51; F 2.70 5.29 1.85; F 4.63 6.78 1.51"}}, {"copies": 22, "per_nm²": 18.9, "each_further_copy_eV": {"rev-vdW-DF2": 0.72, "r²SCAN+rVV10": 0.64, "optB88-vdW": 0.7, "RPBE": 1.25, "range": "0.61 eV, 74% of their mean size (0.08 eV without RPBE)", "signs": "agree"}, "mean_of_all_copies_eV": {"rev-vdW-DF2": -1.9, "r²SCAN+rVV10": -2.17, "optB88-vdW": -1.93, "RPBE": -1.45}, "in_rev-vdW-DF2": {"copies_by_their_bonds": {"F to 2 Rh": 16, "F to 1 Rh": 6}, "bonds_to_the_slab_Å": {"F–Rh": "1.85 to 2.07"}, "to_the_nearest_other_copy_Å": "2.15 to 2.42", "mean_bader_charge_e": -0.45, "work_function_eV": 8.34, "largest_move_of_a_slab_atom_Å": 0.21, "the_last_copy_is_bonded": "F to 2 Rh", "the_last_copy's_wavenumbers_cm-1": "281 344 424", "structure_Å": "F 10.68 3.25 2.00; F 4.08 5.39 1.50; F 4.04 2.70 1.54; F 10.70 5.39 1.77; F 2.05 6.71 1.52; F 1.97 1.36 1.52; F 10.40 1.15 1.42; F 6.11 4.03 1.52; F 10.68 7.53 2.01; F 8.47 4.24 1.42; F 4.04 8.09 1.54; F 4.00 10.78 1.50; F 6.03 1.32 1.52; F 6.11 6.75 1.52; F 8.47 6.54 1.42; F 8.19 2.14 2.00; F 1.97 9.42 1.52; F 10.40 9.63 1.42; F 8.17 10.78 1.77; F 8.19 8.64 2.01; F 6.04 9.46 1.52; F 2.05 4.07 1.52"}}], "denser_layers": "The search stopped once further copies bound over 3.5 eV more weakly than a lone one on PET-MAD. Beyond 21 in the cell further copies bind over 3.5 eV more weakly than a lone one in rev-vdW-DF2, so those rows are forced packings. A real layer may saturate well before that.", "unevenness": "In rev-vdW-DF2 these counts lie above patches of a thinner and a denser layer: 19 (0.36 eV a cell). Either the copies gather into islands, or the cell or the search missed a lower arrangement.", "whether_the_methods_agree_on_further_copies": {"margin_eV": 0.05, "on_each_member's_sign": {"agree": 9, "disagree": 0, "too_close_to_tell": 1}, "on_each_pair's_order": {"agree": 42, "disagree": 0, "too_close_to_tell": 3}}, "run_times": ["a search for a fragment's layers with the learned potential PET-MAD (105 atoms): 2,594 s on 16 vCPUs (AMD EPYC).", "anneals by molecular dynamics, and relaxations with a learned potential, and not DFT, 10 runs (81 to 102 atoms): 92 to 140 s each on one shared H100.", "relaxations with a learned potential, and not DFT, 10 runs (81 to 102 atoms): 1 to 2 s each on one shared H100.", "rev-vdW-DF2 relaxation of a slab in our DFT code, 40 runs (80 to 102 atoms): 52 to 333 s each on 16 vCPUs (AMD EPYC, Intel Xeon).", "rev-vdW-DF2 single point on a slab in our DFT code, with a search for lower electronic states, 12 runs (80 to 102 atoms): 26 to 1,376 s each on 16 vCPUs (AMD EPYC, Intel Xeon).", "r²SCAN+rVV10 single point on a slab in our DFT code, with a search for lower electronic states, 11 runs (80 to 102 atoms): 186 to 796 s each on 16 vCPUs (AMD EPYC, Intel Xeon).", "optB88-vdW single point on a slab in our DFT code, with a search for lower electronic states, 11 runs (80 to 102 atoms): 42 to 246 s each on 16 vCPUs (AMD EPYC, Intel Xeon).", "RPBE single point on a slab in our DFT code, with a search for lower electronic states, 11 runs (80 to 102 atoms): 41 to 96 s each on 16 vCPUs (AMD EPYC, Intel Xeon).", "rev-vdW-DF2 force constants of an adsorbate by finite differences in our DFT code, 10 runs (81 to 102 atoms): 110 to 526 s each on 16 vCPUs (AMD EPYC, Intel Xeon)."]}